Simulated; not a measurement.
{"step": "CHCHCCH(O)CH2CH2CCH* → CHCHCCH(O)CH2CH2CC* + H*", "face": "Rh(100)", "about": "Part of a network of reactions for the thermal atomic layer deposition of Rh on itself. The slab was cut from the crystal at rev-vdW-DF2's lattice (a = 3.811 Å), and is 7.6 Å thick, with its lowest 60% of atoms held. In rev-vdW-DF2 its surface energy is 14% above that of the lowest face that was tried, (111). In rev-vdW-DF2's tests of this slab with Cl, CO and an adatom, a finer k-mesh than the energies' moved an energy of adsorption by up to 0.01 eV (0.6%), a wider cell (where the site was the same) by 0.007 eV (0.4%), and more held layers by 0.02 eV (1.1%), where the percentages are of those energies' mean size.", "method": "Plane-wave PAW DFT in our DFT code. rev-vdW-DF2 made the structures and vibrations, from starts that learned potentials proposed, and r²SCAN+rVV10, optB88-vdW and RPBE are single points on those structures. optB88-vdW is close kin to rev-vdW-DF2, so their agreement shows little, and RPBE has no dispersion, so it binds large fragments too weakly. A star marks what is adsorbed. Each fragment is alone in its cell on a clean face, where a film that grows is crowded and rough. Energies are electronic, with no zero-point energy unless they say so. The slab is Rh80, with its lowest 48 atoms held, in a cell of 1.16 nm² by 25 Å, with a dipole correction. Its k-mesh is 2×2 shifted for structures and 3×3 for energies, which are extrapolated from a Gaussian smearing of 0.2 eV. Each energy had a search for lower electronic states. rev-vdW-DF2's also tested for a magnet, and the other methods have spin only where it found one. Wavenumbers are with the slab held still, so by the reduced mass the stretch of a bond to one of its atoms is too low, by up to about half where that atom is much the lighter. Reactants and products are each at their lowest found, and apart, from runs that aren't among those timed here. Atoms count as bonded within 1.22 times the sum of their covalent radii plus 0.1 Å, and hollows of different stacking aren't told apart.", "search": "The learned potential PET-MAD began 18 scans and 40 guesses with the bonds half made, and refined the lowest, which it also tried at 24 other places. Another learned potential climbed from 32 copies of the lowest tops. DFT tried 3 of the lowest paths, and a lower one may exist. Moves between sites and conformers are taken to be faster than the step. One calculator jumped between all these structures, which is the likely cause of any warning on its trajectory's energy.", "known_errors": ["Against 15 barriers of small molecules on Ru, Rh, Ir and NiAl, derived from measurements (three are those of functionals that match molecular beams, one of them RPBE), the mean absolute error was 0.41 eV (46% of the mean size) in rev-vdW-DF2, 0.50 (55%) in r²SCAN+rVV10, 0.35 (39%) in optB88-vdW and 0.16 (18%) in RPBE. On average rev-vdW-DF2 put the 7 from the gas 0.56 eV (77%) too low, the 5 splittings on the surface 0.29 eV (31%) too low and the 3 recombinations 0.28 eV (22%) too high. In rev-vdW-DF2, 29 differences between them of over 0.2 eV (0.87 on average) were 58% off, and 86% had the right sign. So rev-vdW-DF2 missed our pass mark (0.2 eV and 25%, with differences under 50% off and 85% right in sign). RPBE met it. Trends between faces are barely tested. No measured case had a halogen, a precursor or a large ligand, or was on Mo or a silicide.", "A random 162 steps were searched again on PET-MAD alone, about three times as hard and from another seed. In rev-vdW-DF2 its top was over 0.1 eV lower (about 14% of a typical barrier) in 24, and that much higher in 11. Only 10 of the lower ones were converged saddles that lead to the products, and those were at most 0.5 eV lower.", "As a test of the program alone, VASP made r²SCAN+rVV10 single points on the same structures for 1099 steps of smaller fragments without spin. Its barriers differed from our DFT code's by a mean 0.004 eV (0.6% of their mean size), and by at most 0.03."], "outcome": "The top is a saddle that was converged on DFT's forces, with a negative curvature along its mode. DFT relaxations from its two sides gave the structures before and after it. Those could stop at 0.05 eV/Å, so either may be a shelf and no true minimum.", "top_above_the_reactants_eV": {"rev-vdW-DF2": 0.7, "r²SCAN+rVV10": 0.68, "optB88-vdW": 0.79, "RPBE": 0.72, "range": "0.11 eV, 15% of their mean size (0.11 eV without RPBE)"}, "reaction_energy_eV": {"rev-vdW-DF2": -0.03, "r²SCAN+rVV10": -0.13, "optB88-vdW": 0.04, "RPBE": -0.02, "range": "0.17 eV, of values near zero (0.17 eV without RPBE)", "signs": "differ"}, "rates": {"about": "By transition-state theory, at kT/h over the highest in free energy of the top and the two sides, with no tunnelling, diffusion or count of equivalent paths. Where two fragments meet, a constant is per site, and is to be multiplied by both coverages. The adsorbate's atoms vibrate harmonically on a rigid slab, with imaginary modes and those under 50 cm⁻¹ raised to that, which understates the entropy of what is loosely bound.", "°C": [200, 300, 400], "forward": {"rev-vdW-DF2_zero_point_change_to_the_top_eV": -0.15, "rev-vdW-DF2_prefactor_over_the_top_at_300_°C_per_s": "1.6e+13", "log10_rate_constant_per_s": {"rev-vdW-DF2": [7.2, 8.3, 9.1], "r²SCAN+rVV10": [7.4, 8.5, 9.3], "optB88-vdW": [6.3, 7.6, 8.5], "RPBE": [7.0, 8.2, 9.0], "range": [1.1, 0.9, 0.8], "range_without_RPBE": [1.1, 0.9, 0.8]}}, "backward": {"rev-vdW-DF2_zero_point_change_to_the_top_eV": -0.02, "rev-vdW-DF2_prefactor_over_the_top_at_300_°C_per_s": "7.0e+12", "log10_rate_constant_per_s": {"rev-vdW-DF2": [5.1, 6.5, 7.5], "r²SCAN+rVV10": [4.3, 5.9, 6.9], "optB88-vdW": [5.1, 6.4, 7.4], "RPBE": [5.2, 6.5, 7.5], "range": [0.9, 0.6, 0.6], "range_without_RPBE": [0.8, 0.6, 0.6]}}}, "in_rev-vdW-DF2": {"apart": {"CHCHCCH(O)CH2CH2CCH*": "C to 2 Rh (×4); O to 2 Rh; C to 1 Rh", "CHCHCCH(O)CH2CH2CC*": "C to 4 Rh; C to 2 Rh (×3); O to 2 Rh; C to 1 Rh", "H*": "H to 2 Rh"}, "along_the_path": {"before": {"eV_against_the_top_on_the_structures_mesh": -0.67, "parting_C1–H2_Å": 1.11, "bonded": "C to 2 Rh (×4); O to 2 Rh; C to 1 Rh"}, "top": {"eV_against_the_top_on_the_structures_mesh": 0.0, "parting_C1–H2_Å": 1.52, "bonded": "C to 4 Rh; H to 1 Rh; C to 2 Rh (×3); O to 2 Rh; C to 1 Rh"}, "after": {"eV_against_the_top_on_the_structures_mesh": -0.73, "parting_C1–H2_Å": 2.94, "bonded": "C to 4 Rh; H to 2 Rh; C to 2 Rh (×3); O to 2 Rh; C to 1 Rh"}}, "at_the_top": {"bonds_to_the_slab_Å": {"C1–Rh(s)": [1.98, 2.05, 2.29, 2.44], "H2–Rh(s)": [1.65], "C3–Rh(s)": [2.07, 2.09], "O12–Rh(s)": [2.08, 2.1], "C13–Rh(s)": [2.02, 2.04], "C14–Rh(s)": [2.4], "C16–Rh(s)": [2.04, 2.06]}, "own_bonds_Å": {"C1–C3": 1.39, "C3–C4": 1.5, "C4–C7": 1.54, "C7–C10": 1.56, "C10–O12": 1.44, "C10–C13": 1.51, "C13–C14": 1.43, "C14–C16": 1.44}, "bader_charge_e": -1.13, "bader_charges_e": {"C1": -0.31, "C3": -0.19, "C4": 0.07, "C7": 0.03, "C10": 0.48, "O12": -0.92, "C13": -0.2, "C14": -0.08, "C16": -0.21}, "work_function_eV": {"clean": 5.37, "with_it": 4.43}, "d_band_centre_of_the_bonded_atoms_when_clean_eV": -1.69, "largest_move_of_a_slab_atom_Å": 0.23, "wavenumbers_cm-1": "801i 131 172 180 223 242 288 339 344 351 374 394 422 428 455 469 522 542 594 622 647 719 788 829 853 898 910 984 996 1024 1066 1146 1155 1164 1188 1243 1254 1289 1307 1360 1383 1397 1409 1749 2868 2901 2910 2950 2955 2973 2987", "structure_Å": "C1 0.00 0.00 1.12; H2 1.05 -0.89 1.75; C3 -0.15 1.27 1.65; C4 -0.41 1.78 3.04; H5 -0.92 0.97 3.60; H6 0.56 1.95 3.54; C7 -1.23 3.08 3.09; H8 -1.34 3.39 4.14; H9 -0.66 3.87 2.57; C10 -2.64 3.02 2.41; H11 -3.43 3.06 3.19; O12 -2.79 4.21 1.61; C13 -2.81 1.79 1.57; C14 -3.37 0.57 2.07; H15 -4.02 0.63 2.95; C16 -2.95 -0.75 1.65; H17 -3.06 -1.55 2.40; Rh(s) -1.50 -1.08 0.22; Rh(s) -1.45 1.67 0.09; Rh(s) 1.27 -1.16 0.13; Rh(s) 1.20 1.67 0.10; Rh(s) -4.22 4.34 0.09; Rh(s) -1.43 4.36 0.04; Rh(s) -4.23 1.65 0.10; Rh(s) -4.17 -1.07 0.04"}}, "run_times": ["a search for a fragment's poses with the learned potential PET-MAD (97 atoms): 1,028 s on 16 vCPUs (Intel Xeon).", "a search for a step's saddles with the learned potential PET-MAD (97 atoms): 733 s on 16 vCPUs (Intel Xeon).", "rev-vdW-DF2 search for a saddle and its ends in our DFT code, with the learned potential PET-MAD choosing the steps (97 atoms): 1,423 s on 16 vCPUs (Intel Xeon).", "rev-vdW-DF2 relaxation of a slab in our DFT code (80 atoms): 67 s on 16 vCPUs (Intel Xeon).", "rev-vdW-DF2 single point on a slab in our DFT code, with a search for lower electronic states, 3 runs (80 to 97 atoms): 36 to 604 s each on 16 vCPUs (AMD EPYC, Intel Xeon).", "r²SCAN+rVV10 single point on a slab in our DFT code, with a search for lower electronic states, 2 runs (80 to 97 atoms): 157 to 284 s each on 16 vCPUs (AMD EPYC, Intel Xeon).", "optB88-vdW single point on a slab in our DFT code, with a search for lower electronic states, 2 runs (80 to 97 atoms): 129 to 151 s each on 16 vCPUs (Intel Xeon).", "RPBE single point on a slab in our DFT code, with a search for lower electronic states, 2 runs (80 to 97 atoms): 149 to 153 s each on 16 vCPUs (Intel Xeon).", "searches for saddles and their ends with a learned potential, and not DFT (97 atoms): 22 s on one shared H100.", "rev-vdW-DF2 force constants of an adsorbate by finite differences in our DFT code, 3 runs (97 atoms): 593 to 1,324 s each on 16 vCPUs (AMD EPYC, Intel Xeon)."]}